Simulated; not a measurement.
{"defect": "Al in place of Ti", "place": "in the electrode's outer plane at interface 1", "stack": "amorphous HfO₂ and amorphous SiO₂ between TiN(001) electrodes with 1.7 more O per nm²", "series": ["The electrode's outermost Ti site at interface 1, in a stack of amorphous HfO₂ and amorphous SiO₂ between TiN(001) electrodes with 1.7 more O per nm², by what takes it", "Al in place of Ti, in a stack of amorphous HfO₂ and amorphous SiO₂ between TiN(001) electrodes with 1.7 more O per nm², by its depth"], "model": "The clean cell has 311 atoms and an area of 116 Å², with sides of 10.8 and 10.8 Å. It repeats the electrode and the oxide with no vacuum, so it's a shorted capacitor with two interfaces, whose outer planes of metal are 23.0 Å apart. The amorphous HfO₂ lies at interface 1 and reaches 12.2 Å from it, and the amorphous SiO₂ at interface 2. The electrode is 5 atomic planes of rock-salt TiN(001). It has r²SCAN's lattice. The oxide has 2 O atoms beyond its formula for each interface. So thin a glass lies partly in layers along the electrodes. The clean stack has fields of its own, which a charged defect feels: its bands fall towards the boundary between the oxides from both sides, by about 1.2 eV through the SiO₂. The learned potential PET-MAD melted the oxide and cooled it over 19 ps to its bulk's density, with springs that kept the electrode whole, the silica fully bonded and the layers from mixing. r²SCAN took the lowest of 3 such stacks, tried 56 local disturbances on it (none of the last round lowered it by over 0.06 eV), and relaxed its atoms and period. It is one model, and a real interface has many structures. A barrier comes from a straight line through the oxide's inner potentials, extended towards the metal, though in a glass they can bend. ", "method": "Plane-wave PAW DFT, with waves that fade out about a cutoff of 510 eV and end at 561, a shifted 2×2×1 k-mesh and 0.2 eV of Gaussian smearing, extrapolated to none. The meta-GGA r²SCAN relaxed all the atoms. The screened hybrid HSE06, the meta-GGA LAK and the GGA PBEsol are single points on its structures. Each functional's last run had a search for lower electronic states, and a free spin unless a note says otherwise. A hybrid gives the oxide the widest gap of these, and is the least suited to the metal. The learned potential PET-MAD relaxed 11 starts at this site. r²SCAN relaxed 1 of the resulting forms. Before r²SCAN's lowest form was chosen, another learned potential relaxed 64 distortions of the best so far, which gave no new form to try. The lattice is the clean stack's. Every formation energy includes r²SCAN's step to a 4×4×1 mesh, which is −0.01 eV. The oxide's band edges are its bulk's in the same functional, lined up by the potential at its inner atoms. A glass's lie in the tails of its bands. The cell is neutral, so any charge on the defect comes from the electrodes, whose Fermi level sets it. Every value is for this cell's 8.6 × 10¹³ defects per cm², with no correction to a lone defect. Inside the oxide that density favours smaller charges, lowers a positive defect's levels and raises a negative one's. No value has vibrations or temperature.", "known_errors": "Against 10 measured barriers for electrons, in stacks with stoichiometric interfaces, HSE06 was 1.34 eV off on average (42% of their size), mostly too low. That failed our check, as it did no better between like cases than predicting no change. Against 8 measured barriers for electrons, in stacks with oxidised interfaces, HSE06 was 0.80 eV off on average (25% of their size), mostly too low. That failed our check, as it did no better between like cases than predicting no change. A defect's shift of the barrier had the measured sign in 9 of 9 cases in HSE06, as a median over sites, though 7 of those medians were under 0.1 eV. No formation energy or size of a shift was checked. Where this model's barriers differ from a real gate's, a defect inside the oxide can take another charge there, and its energy differs by about its charge times that. In r²SCAN, doubling the cell's area (at one k-point) lowered the formation energies of charged defects inside the oxide by 0.07 to 0.21 eV in HfO₂ (four cases, averaging 3.5% of their mean size) and by 0.4 to 0.5 eV in SiO₂ (three, 23%). It moved two in amorphous Al₂O₃ by −0.1 and +0.7 eV, the second of which had rebuilt the small cell's glass, and two at an interface by up to 0.06 eV. A harder search, from other random starts, agreed within 0.02 eV in 22 of 23 sampled cases, and lowered one O vacancy in a glass by 1.4 eV (23%). Both used only PET-MAD. Further starts from another learned potential lowered 5 of 50 cases by over 0.1 eV, by a median of 0.4 eV (19%) and up to 4.8, and the method says whether this case had those. No search annealed, so a lower form can still be missed, above all in a glass.", "conventions": "A formation energy exchanges atoms with fcc Al and hcp Ti. A solid element has its r²SCAN structure and no spin, and a hybrid's energy for a metal is a doubtful zero. Edges and peaks count from the Fermi level, and the near atoms' places from the defect, with z rising through the oxide from interface 1 to 2. The barrier runs from the Fermi level to the oxide's conduction edge. The bands' shift fades towards a far electrode because the two are shorted. The barrier's shift follows that of the bands back to the nearer interface, and a positive one raises the electrode's effective work function.", "the_site_in_the_clean_stack_in_r²SCAN": [{"atom": "Ti118", "bonds_angstrom": ["O 2.05", "N 2.08", "N 2.09", "N 2.12", "N 2.14", "N 2.15"], "bader_charge": 1.92}], "formation_energy_eV": {"HSE06": 1.39, "LAK": 1.41, "r²SCAN": 1.44, "PBEsol": 1.57}, "shift_of_that_barrier_eV": {"HSE06": -0.05, "LAK": -0.04, "r²SCAN": -0.04, "PBEsol": -0.04}, "agreement_of_the_functionals": {"formation_energy": "the same sign in all, with a spread of 0.18 eV, or 12% of its mean size", "shift_of_the_barrier": "the same sign in all, with a spread of 0.01 eV"}, "relaxed_structure": {"r²SCAN": {"bonds_angstrom": {"Al312": {"O214": 1.86, "N113": 2.03, "N108": 2.08, "N84": 2.1, "N107": 2.1, "N114": 2.1}}, "largest_move_of_a_host_atom_angstrom": {"within 5 Å": 0.1, "beyond": 0.03}, "near_atoms_angstrom": {"Al312": [0.0, 0.0, 0.0], "O214": [-0.03, -0.02, 1.86], "N113": [0.39, -1.99, 0.04], "N108": [-0.38, 2.04, -0.01], "N84": [0.01, 0.04, -2.1], "N107": [2.05, 0.44, -0.13], "N114": [-2.06, -0.37, -0.18], "Ti117": [2.5, -1.56, -0.1], "Ti125": [-1.69, -2.45, -0.12], "Hf174": [-0.43, 2.01, 2.19], "Ti95": [0.41, -2.03, -2.17], "Ti119": [-2.46, 1.71, -0.15], "Ti96": [-2.06, -0.37, -2.21], "Ti87": [2.06, 0.46, -2.2], "Ti88": [-0.42, 2.11, -2.17], "Ti110": [1.73, 2.53, -0.08], "Hf205": [0.16, -2.02, 2.36]}}}, "electrons": {"HSE06": {"oxide_edges_nearest_the_defect_in_the_clean_stack_eV": {"valence": -4.18}, "bader_charges": {"Al312": 2.54, "O214": -1.48, "N113": -1.98, "N108": -1.97, "N84": -1.95, "N107": -1.82, "N114": -1.84}, "their_changes_from_the_clean_stack": {"O214": -0.13, "N113": -0.11, "N108": -0.09, "N84": -0.06, "N107": -0.09, "N114": -0.09}, "spin_on_the_near_atoms_muB": 0.0, "shift_of_the_oxide's_bands_eV_by_distance_from_that_interface": {"5 Å": -0.03, "8 Å": -0.04, "11 Å": -0.05, "15 Å": -0.04, "18 Å": -0.02}}, "LAK": {"oxide_edges_nearest_the_defect_in_the_clean_stack_eV": {"valence": -3.49}, "bader_charges": {"Al312": 2.56, "O214": -1.48, "N113": -2.0, "N108": -1.99, "N84": -1.98, "N107": -1.84, "N114": -1.85}, "their_changes_from_the_clean_stack": {"O214": -0.13, "N113": -0.11, "N108": -0.09, "N84": -0.06, "N107": -0.09, "N114": -0.09}, "spin_on_the_near_atoms_muB": 0.0, "shift_of_the_oxide's_bands_eV_by_distance_from_that_interface": {"5 Å": -0.03, "8 Å": -0.04, "11 Å": -0.04, "15 Å": -0.03, "18 Å": -0.02}}, "r²SCAN": {"oxide_edges_nearest_the_defect_in_the_clean_stack_eV": {"valence": -3.34}, "bader_charges": {"Al312": 2.55, "O214": -1.46, "N113": -1.95, "N108": -1.94, "N84": -1.92, "N107": -1.79, "N114": -1.8}, "their_changes_from_the_clean_stack": {"O214": -0.14, "N113": -0.12, "N108": -0.1, "N84": -0.07, "N107": -0.1, "N114": -0.1}, "spin_on_the_near_atoms_muB": 0.0, "shift_of_the_oxide's_bands_eV_by_distance_from_that_interface": {"5 Å": -0.03, "8 Å": -0.04, "11 Å": -0.04, "15 Å": -0.03, "18 Å": -0.02}}, "PBEsol": {"oxide_edges_nearest_the_defect_in_the_clean_stack_eV": {"valence": -2.91}, "bader_charges": {"Al312": 2.48, "O214": -1.41, "N113": -1.86, "N108": -1.84, "N84": -1.82, "N107": -1.7, "N114": -1.71}, "their_changes_from_the_clean_stack": {"O214": -0.15, "N113": -0.13, "N108": -0.11, "N84": -0.08, "N107": -0.11, "N114": -0.11}, "spin_on_the_near_atoms_muB": 0.0, "shift_of_the_oxide's_bands_eV_by_distance_from_that_interface": {"5 Å": -0.02, "8 Å": -0.04, "11 Å": -0.04, "15 Å": -0.03, "18 Å": -0.02}}}, "run_times": ["search of the defect's forms with the learned potential PET-MAD (311 atoms): 166 s on 16 vCPUs (AMD EPYC).", "relaxation with r²SCAN, 2 runs (311 atoms): 142 to 822 s each on 16 vCPUs (AMD EPYC, Intel Xeon).", "single point with r²SCAN, 4 runs (311 atoms): 472 to 1,307 s each on 32 vCPUs (AMD EPYC, Intel Xeon).", "relaxations with a learned potential, and not DFT (311 atoms): 12 s on one shared H100.", "single point with HSE06 (311 atoms): 339 s on one H100.", "single point with HSE06 (311 atoms): 310 s on one H200.", "single point with LAK, 2 runs (311 atoms): 738 to 1,681 s each on 32 vCPUs (AMD EPYC, Intel Xeon).", "single point with PBEsol, 2 runs (311 atoms): 500 to 773 s each on 32 vCPUs (AMD EPYC)."]}